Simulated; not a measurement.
{"formula": "Ba4OS3", "space_group": "Pmm2", "property": "piezoelectric response", "method": {"name": "r²SCAN+rVV10, from the Berry phases and stresses of strained cells, the Born charges and the vibrations at Γ, at 0 K, with the response to a field in r²SCAN", "program": "dft", "known_error": "In our tests of r²SCAN on three crystals like wurtzite, d₃₃ was 2 to 20% from the measured one, and a soft crystal's coefficients, or those whose electrons' and atoms' parts largely cancel, can be much further off."}, "notes": ["The remaining notes are on the crystal's structure and ground state.", "The gap in r²SCAN+rVV10 is typically 20 to 30% too narrow, by our tests."], "structure": {"cell": {"a": 4.336, "b": 8.769, "c": 6.343}, "sites": [["Ba", "1a", 0, 0, 0], ["Ba", "1b", 0, 0.5, 0.0538], ["Ba", "2h", 0.5, 0.2233, 0.5493], ["O", "1a", 0, 0, 0.603], ["S", "1b", 0, 0.5, 0.5554], ["S", "2h", 0.5, 0.2456, 0.0562]], "relaxed_in": "r²SCAN+rVV10", "starting_structure": "a calculated one from the Open Quantum Materials Database"}, "values": {"largest_longitudinal_e_C_per_m2": null, "largest_longitudinal_d_pC_per_N": null, "largest_shear_d_pC_per_N": null, "size_of_hydrostatic_d_pC_per_N": null, "largest_longitudinal_g_mV_m_per_N": null, "largest_thickness_coupling_k2_percent": null, "largest_shear_thickness_coupling_k2_percent": null, "largest_clamped_film_e31f_C_per_m2": null, "largest_harvesting_figure_GPa": null, "e_C_per_m2": null, "d_pC_per_N": null}, "ground_state": {"method": "r²SCAN+rVV10", "program": "dft", "energy_above_hull_meV_per_atom": 87, "magnetic_order": "none"}, "notes_on_the_results": {"notes": ["No reliable coefficients were found. A vibration at Γ is imaginary, at 53i cm⁻¹, so in r²SCAN+rVV10 the crystal would distort, unless zero-point motion or heat holds it. The response to a strain is given only at a minimum. That vibration's kinetic energy is 67% O and 30% Ba. Moving the atoms along the vibration at 53i cm⁻¹ would lower the space group to Pm.", "The remaining notes are on the crystal's structure and ground state.", "The crystal's relaxation began in space group Pm with 8 atoms in the primitive cell, and ended within 0.03 Å of the higher symmetry of space group Pmm2."]}, "run_times": {"this_property": ["r²SCAN+rVV10 finite-difference Γ-point phonons with their ground state (8 atoms, 72 k-points): 86 s on 16 vCPUs (Intel Xeon).", "r²SCAN DFPT permittivity and Born charges with their ground state (8 atoms, 72 k-points, further k-points of its own for the field's response): 17 s on 16 vCPUs (Intel Xeon).", "Together these used 27 vCPU-minutes."]}}